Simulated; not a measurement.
{"formula": "TlCrAsO6", "space_group": "C2", "property": "magnetic ordering temperature, exchange couplings and magnons", "method": {"name": "r²SCAN fit to collinear orders' energies, with a classical Monte Carlo", "program": "The DFT code and UppASD 6.0.2", "known_error": "On insulators in our tests, it came within a quarter of the measured ordering temperature for 8 of 17, and was mostly too high."}, "notes": ["These values belong to the calculated collinear order, which may well not be the real one, and another order would have others.", "The couplings are from the energies of collinear orders, with the relaxed crystal held. 20 runs were made, in cells of up to 36 atoms. The k-meshes have 50 to 108 points.", "The model leaves out anisotropy, which can hold a collinear order against a small gain.", "The Curie–Weiss temperature is much rougher than an ordering temperature, and can have the wrong sign where couplings compete.", "A coupling's neighbours are the number of such pairs that an atom of its first site has, on average.", "With the same couplings, quantum spins S would have mean-field and Curie–Weiss temperatures (S + 1)/S times as large as these classical ones.", "For Cr, Mn, Fe and Ni, r²SCAN's couplings are about 1.2 to 2.2 times too strong (judging by Alaei et al., arXiv:2504.15764). Classical spins order too low, which partly hides that in the temperature.", "The values leave out spin–orbit coupling.", "The remaining notes are on the crystal's structure and ground state.", "r²SCAN can choose the wrong magnetic order, or give one to a crystal that really has none."], "caution": "The crystal's structure or ground state is in some doubt; see the notes after the results.", "structure": {"cell": {"a": 4.994, "b": 8.506, "c": 4.719, "beta": 91.5}, "sites": [["Tl", "2a", 0, 0, 0], ["Cr", "2b", 0, 0.6708, 0.5], ["As", "2b", 0, 0.3283, 0.5], ["O", "4c", 0.1309, 0.4904, 0.713], ["O", "4c", 0.1794, 0.1857, 0.7188], ["O", "4c", 0.1943, 0.8094, 0.7169]], "relaxed_in": "r²SCAN", "starting_structure": "a calculated one from the Alexandria database"}, "values": {"curie_temperature_K": null, "mean_field_temperature_K": null, "curie_weiss_temperature_K": 75, "model_keeps_the_order": false, "magnon_bandwidth_meV": null, "mean_spins_with_what_they_induce_μB": {"Cr": 2.0}, "chief_couplings": [{"pair": "Cr–Cr", "distance_Å": 4.72, "neighbours": 2, "J_meV": -0.37}, {"pair": "Cr–Cr", "distance_Å": 4.93, "neighbours": 4, "J_meV": 6.88}, {"pair": "Cr–Cr", "distance_Å": 4.99, "neighbours": 2, "J_meV": -3.95}, {"pair": "Cr–Cr", "distance_Å": 6.78, "neighbours": 2, "J_meV": 0.4}, {"pair": "Cr–Cr", "distance_Å": 6.78, "neighbours": 4, "J_meV": 0.28}, {"pair": "Cr–Cr", "distance_Å": 6.87, "neighbours": 4, "J_meV": -0.23}, {"pair": "Cr–Cr", "distance_Å": 6.96, "neighbours": 2, "J_meV": -0.23}]}, "ground_state": {"method": "r²SCAN", "program": "dft", "energy_above_hull_meV_per_atom": 35, "magnetic_order": "ferromagnetic", "kind_of_order_is_decided_in_this_method": false}, "notes_on_the_results": {"notes": ["They are fitted to E = −Σ J e·e over pairs of unit vectors, so a positive J favours parallel spins. There are 7 couplings, out to 7.0 Å, which take in those of longer bonds. The fit misses the energies by 0.10 meV per spin, where those energies span 28 meV per spin.", "All of one atom's couplings add up to: Cr +19.4 meV.", "Cooled in UppASD, the model ends in a spiral with a period of about 13 Å, 1.5 meV per spin below this order. That gain is 13.1% of the cooled state's energy. In that state the Cr–Cr pairs at 4.93 Å that are parallel in this order have a mean cosine of +0.77, and the Cr–Cr pairs at 4.99 Å that are parallel in this order have a mean cosine of +0.17.", "In a classical Monte Carlo (UppASD) the cooled state orders at 43 K, against 85 K in mean field. Since that state isn't the collinear order that was calculated, neither of its temperatures is given as a value.", "The remaining notes are on the crystal's structure and ground state.", "The magnetic order is undecided, since the lowest states are too close to rank with confidence.", "The gap depends on the order: in r²SCAN and on the same k-points, another state, with opposed spins and no net moment, has a gap that is 0.24 eV wider.", "Without a U, the gap in r²SCAN of a compound with moments on an open d shell can be several times too narrow."]}, "run_times": {"this_property": ["r²SCAN single point, 20 runs (spin-polarised): from 9 s (18 atoms, 108 k-points) to 1.7 min (36 atoms, 60 k-points) on 16 vCPUs, summing to 14 min.", "UppASD, classical Heisenberg Monte Carlo temperature scan with the model's ground state (1 spin and 10 couplings per cell, supercells of some thousands of spins): 20 s on 16 vCPUs (Intel Xeon).", "Together these used 3.9 vCPU-hours."]}}